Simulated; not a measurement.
{"series": "Binding of C₃H₂O₄²⁻, to give Zn(II) with n × malonate, at a net charge of +2 − 2n", "what_changes": "the number of ligands, n", "about": "These values are gathered from the members' own records, and the series may have further members that aren't given here. A pair of members is compared in the methods that have both. The methods disagree on it if two put it in opposite orders, each by more than any stated margin, and it's otherwise too close to tell if one is within that margin. Signs are counted likewise. A percentage is null where the mean size is within the margin. Agreement between methods doesn't show that they're right.", "quantities": [{"quantity": "log₁₀ K of binding, with 12 outer waters", "methods_and_checks": ["Single points in def2-TZVPD and SMD water, with any CCSD(T) in a local approximation (DLPNO) and near its basis limit, on B3LYP-D4's structures and vibrations of the lowest forms that a learned potential proposed, at 25 °C. Any CCSD(T) has ωB97M-V's outer waters. All methods share their arrangements, which scatter by about 6 kJ/mol a solute, so small differences between members may be chance. Against 553 binding constants that were measured, or follow from measured constants, ωB97M-V's values with 12 outer waters were 2.5 powers of ten off on average (50% of their mean size), with a mean error of +1.8. The other methods' average misses were: PBE0-D3(BJ) 3.3, r²SCAN-D4 2.9, CCSD(T) 2.5 (on 131). Between like-charged cases that differ only in the ion or the ligand, the 2741 changes were off by 67% of their measured mean size, and 92% of the 1754 of a power of ten or more had the right sign. Within one oxidation state, the 2708 changes were off by 67% of their measured mean size, and 92% of the 1736 of a power of ten or more had the right sign. The check of ωB97M-V, whose marks were 2 powers of ten, 50% and 85%, was missed."], "members": [{"member": "n = 1", "note": "[Zn(H₂O)₆]²⁺ + C₃H₂O₄²⁻ ⇌ [Zn(C₃H₂O₄)(H₂O)₄] + 2 H₂O.", "ωB97M-V": 5.8, "PBE0-D3(BJ)": 6.7, "r²SCAN-D4": 6.0, "CCSD(T)": 7.2}, {"member": "n = 2", "note": "[Zn(C₃H₂O₄)(H₂O)₄] + C₃H₂O₄²⁻ ⇌ [Zn(C₃H₂O₄)₂(H₂O)]²⁻ + 3 H₂O.", "ωB97M-V": 1.6, "PBE0-D3(BJ)": 3.6, "r²SCAN-D4": 1.4, "CCSD(T)": 2.9}], "agreement": {"margin": 0.5, "all methods": {"on_each_member's_sign": {"agree": 2, "disagree": 0}, "on_each_pair's_order": {"agree": 1, "disagree": 0}}, "PBE0-D3(BJ) against ωB97M-V": {"on_each_member's_sign": {"agree": 2, "disagree": 0}, "on_each_pair's_order": {"agree": 1, "disagree": 0}, "mean_difference": 1.45, "mean_absolute_difference_as_percent_of_the_mean_size": 39.2, "mean_absolute_difference_in_changes_between_members_as_percent_of_their_mean_size": 26.2}, "r²SCAN-D4 against ωB97M-V": {"on_each_member's_sign": {"agree": 2, "disagree": 0}, "on_each_pair's_order": {"agree": 1, "disagree": 0}, "mean_difference": 0.0, "mean_absolute_difference_as_percent_of_the_mean_size": 5.4, "mean_absolute_difference_in_changes_between_members_as_percent_of_their_mean_size": 9.5}, "CCSD(T) against ωB97M-V": {"on_each_member's_sign": {"agree": 2, "disagree": 0}, "on_each_pair's_order": {"agree": 1, "disagree": 0}, "mean_difference": 1.35, "mean_absolute_difference_as_percent_of_the_mean_size": 36.5, "mean_absolute_difference_in_changes_between_members_as_percent_of_their_mean_size": 2.4}}}, {"quantity": "log₁₀ K of binding, with no outer waters", "methods_and_checks": ["Single points in def2-TZVPD and SMD water, with any CCSD(T) in a local approximation (DLPNO) and near its basis limit, on B3LYP-D4's structures and vibrations of the lowest forms that a learned potential proposed, at 25 °C. Each species' form was chosen by ωB97M-V, allowing for outer waters, and so needn't be its lowest without them, or in another method. Against 553 binding constants that were measured, or follow from measured constants, ωB97M-V's values with no outer waters were 9.3 powers of ten off on average (185% of their mean size), with a mean error of +9.3. The other methods' average misses were: PBE0-D3(BJ) 10.0, r²SCAN-D4 10.1, LC-ωPBE-D3(BJ) 10.4, CCSD(T) 9.1 (on 188). Between like-charged cases that differ only in the ion or the ligand, the 2741 changes were off by 121% of their measured mean size, and 93% of the 1754 of a power of ten or more had the right sign. Within one oxidation state, the 2708 changes were off by 120% of their measured mean size, and 93% of the 1736 of a power of ten or more had the right sign. The check of ωB97M-V, whose marks were 2 powers of ten, 50% and 85%, was missed."], "members": [{"member": "n = 1", "note": "[Zn(H₂O)₆]²⁺ + C₃H₂O₄²⁻ ⇌ [Zn(C₃H₂O₄)(H₂O)₄] + 2 H₂O.", "ωB97M-V": 13.0, "PBE0-D3(BJ)": 13.1, "r²SCAN-D4": 13.3, "LC-ωPBE-D3(BJ)": 13.4, "CCSD(T)": 14.5}, {"member": "n = 2", "note": "[Zn(C₃H₂O₄)(H₂O)₄] + C₃H₂O₄²⁻ ⇌ [Zn(C₃H₂O₄)₂(H₂O)]²⁻ + 3 H₂O.", "ωB97M-V": 10.7, "PBE0-D3(BJ)": 11.4, "r²SCAN-D4": 10.7, "LC-ωPBE-D3(BJ)": 12.2, "CCSD(T)": 12.0}], "agreement": {"margin": 0.5, "all methods": {"on_each_member's_sign": {"agree": 2, "disagree": 0}, "on_each_pair's_order": {"agree": 1, "disagree": 0}}, "PBE0-D3(BJ) against ωB97M-V": {"on_each_member's_sign": {"agree": 2, "disagree": 0}, "on_each_pair's_order": {"agree": 1, "disagree": 0}, "mean_difference": 0.4, "mean_absolute_difference_as_percent_of_the_mean_size": 3.4, "mean_absolute_difference_in_changes_between_members_as_percent_of_their_mean_size": 26.1}, "r²SCAN-D4 against ωB97M-V": {"on_each_member's_sign": {"agree": 2, "disagree": 0}, "on_each_pair's_order": {"agree": 1, "disagree": 0}, "mean_difference": 0.15, "mean_absolute_difference_as_percent_of_the_mean_size": 1.3, "mean_absolute_difference_in_changes_between_members_as_percent_of_their_mean_size": 13.0}, "LC-ωPBE-D3(BJ) against ωB97M-V": {"on_each_member's_sign": {"agree": 2, "disagree": 0}, "on_each_pair's_order": {"agree": 1, "disagree": 0}, "mean_difference": 0.95, "mean_absolute_difference_as_percent_of_the_mean_size": 8.0, "mean_absolute_difference_in_changes_between_members_as_percent_of_their_mean_size": 47.8}, "CCSD(T) against ωB97M-V": {"on_each_member's_sign": {"agree": 2, "disagree": 0}, "on_each_pair's_order": {"agree": 1, "disagree": 0}, "mean_difference": 1.4, "mean_absolute_difference_as_percent_of_the_mean_size": 11.8, "mean_absolute_difference_in_changes_between_members_as_percent_of_their_mean_size": 8.7}}}, {"quantity": "the product's shortest bond from the centre to that ligand, in Å", "methods_and_checks": ["B3LYP-D4 in C-PCM water, with no outer waters. Each species' form was chosen by ωB97M-V, allowing for outer waters, and so needn't be its lowest without them, or in another method."], "members": [{"member": "n = 1", "note": "In [Zn(C₃H₂O₄)(H₂O)₄].", "B3LYP-D4": 2.034}, {"member": "n = 2", "note": "In [Zn(C₃H₂O₄)₂(H₂O)]²⁻.", "B3LYP-D4": 2.019}]}]}